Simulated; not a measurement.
{"formula": "ZrNb2Mo", "space_group": "Immm", "property": "Bader charges", "method": {"name": "r²SCAN, with Bader's analysis of the density", "program": "our DFT code", "known_error": "In our tests on over 100 crystals, our DFT code's and VASP's mean charges of an element differed by 0.01 e in the median, and by about 0.3 e at most, in perchlorates, where our DFT code's match a calculation with all the electrons."}, "notes": ["A Bader charge is not an oxidation state: in a salt it's usually smaller, and in an alloy it also counts how the atoms share the space.", "Our own script averages the atoms' charges, and gives any maximum of the density on a bond between two like atoms of a non-metal or metalloid to those atoms.", "Electrons between the atoms, as in an electride, count as an atom's unless the density has a maximum there."], "structure": {"cell": {"a": 3.294, "b": 4.748, "c": 9.44}, "sites": [["Zr", "2a", 0, 0, 0], ["Nb", "4j", 0.5, 0, 0.2679], ["Mo", "2c", 0.5, 0.5, 0]], "relaxed_in": "r²SCAN", "starting_structure": "a calculated one from the Alexandria database"}, "values": {"mean_charges_e": {"Zr": 1.03, "Nb": 0.0, "Mo": -1.03}, "mean_basin_volumes_Å3": {"Zr": 15.3, "Nb": 18.7, "Mo": 21.2}}, "ground_state": {"method": "r²SCAN", "program": "our DFT code", "energy_above_hull_meV_per_atom": 61, "magnetic_order": "none"}, "run_times": {"this_property": ["Our DFT code, r²SCAN single point with Bader charges (4 atoms, 2,880 k-points): 24 s on 4 vCPUs (AMD EPYC)."]}}